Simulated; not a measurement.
{"title": "Diffusion of Zn through hexagonal MoC, by C vacancies", "series": ["Guests in hexagonal MoC, on the C site", "Zn in conducting carbides, on a non-metal's site"], "method": "Plane-wave PAW DFT in our DFT code, in a neutral periodic cell of the ideal crystal, of fixed size, at 0 K, with no zero-point energy or spin–orbit coupling. The learned potential PET-OMat-S 1.0 proposed starting structures, and gives none of the values. r²SCAN relaxed them with quicker settings: a 2×2×2 k-mesh, a smearing of 0.2 eV, coarser grids, larger cores for a host's late metals, and plane waves that fade out around 390 eV. r²SCAN's energies are single points at those structures, on a 6×6×6 mesh (interpolated from a coarser one) with that cutoff at 450 eV and a search for lower electronic and magnetic states, and are extrapolated from a smearing of 0.1 eV to none. PBEsol, RPBE and optB86b-vdW gave single points on the coarse mesh, with spin only where r²SCAN has moments and with those structures stretched to each one's own lattice, and take r²SCAN's correction for the mesh.", "search": "The potential found 15 forms and tried 117 paths between them. r²SCAN then made 17 relaxations, screened the saddles that could matter by single points, and made 10 climbing-image elastic bands, from bent starts. No saddle's vibrations were calculated. The search allows one vacancy, within 5.1 Å of the guest, and at most one host atom on a wrong site, so it leaves out clusters of vacancies. This is diffusion through the perfect lattice, while in a real film grain boundaries are often much faster.", "definitions": "The migration barrier is the highest saddle of the lowest path found on which the guest can travel without end, over the defect's lowest form. The pair has to travel as a whole, so the vacancy must also get round the guest, or leave it and come back. A binding energy is positive where the two attract. The activation energies are the highest saddle over the lone guest on its site, with and without the cost of making the vacancy, and hold at low temperature while few guests are paired. But where a vacancy costs less than the binding energy, most guests on these sites are paired in equilibrium, so the one with equilibrium vacancies counts from the pair, and equals the migration barrier. Clusters aren't allowed for. A guest that prefers another sort of site has to pay that difference too. A removed host atom goes to a reservoir at either of two limits. Each is where the host meets that pure element (body-centred cubic Mo; diamond) or, if that comes first, where the other element's vacancies cost nothing. Each method has its own limits, which are named as in r²SCAN. These are outer bounds, which ignore antisites, the host's other compounds and any that the guest would form. A relaxation volume is by how much the defect would swell the crystal at a fixed shape (which the bulk modulus also assumes), and directions are on the conventional cell's three axes.", "known_errors": "Against measurements, the main method's activation energies with equilibrium vacancies, taken at a pure element's chemical potential or midway between the two and not at these records' narrower limits, were 51% off on average (2.25 eV, and at worst 101% too high, for Mo in MoSi₂) for 10 cases in TiC, ZrC, NbC, NiAl, MoSi₂, TiSi₂, CoSi₂ and TiN, and 9 were too high. That misses our mark for the values. The other functionals erred alike. The cell's size and the search's limits explain a part. The rest, which wasn't tested, is probably that real samples are off stoichiometry, and diffuse by clusters of defects or along boundaries. So diffusion in a real film may be many decades faster. The barrier wasn't checked apart from the other terms. In tests, a final mesh 1.6 times as dense moved 9 barriers by 0.01 eV on average (0.4% of their size, and 0.03 eV at most), and 21 vacancies' formation energies by 0.03 eV on average (1.4% of their size, and 0.13 eV at most). Cells of twice the size moved 14 barriers by 0.09 eV on average (3.0% of their size, and 0.39 eV at most), and 12 vacancies' formation energies by 0.07 eV on average (2.3% of their size, and 0.29 eV at most). VASP in our DFT code's place moved 7 barriers by 0.01 eV on average (0.3% of their size, and 0.02 eV at most), and 4 vacancies' formation energies by 0.01 eV on average (0.3% of their size, and 0.02 eV at most). The search can miss a lower path or form. Of 53 routes that a test searched again, twice as hard and with other potentials, 4 ended with a saddle or a resting form over 0.1 eV lower, and 2 with one that much higher, by up to 23% of the barrier. Binding energies are less sure in proportion. The denser mesh moved 7 of them by 0.03 eV on average (9% of their size, and 0.06 eV at most), and the larger cells moved 10 by 0.04 eV (10%, and 0.14 eV at most).", "host": {"name": "hexagonal MoC", "structure": "WC type", "space_group": "P-6m2 (187)", "r²SCAN lattice constants, Å": [2.912, 2.912, 2.817], "r²SCAN bulk modulus, GPa": 365, "supercell": "128 sites, at least 11.27 Å from their images", "formation energy, eV per atom": {"r²SCAN": -0.21, "PBEsol": -0.23, "RPBE": -0.18, "optB86b-vdW": -0.23}, "r²SCAN mean Bader charges, e": {"Mo": 1.34, "C": -1.34}, "r²SCAN chemical potentials, in eV from the pure elements'": {"Mo-rich": {"Mo": 0.0, "C": -0.43}, "C-rich": {"Mo": -0.43, "C": 0.0}}}, "values": {"migration barrier, eV": {"r²SCAN": 2.17, "PBEsol": 2.01, "RPBE": 1.89, "optB86b-vdW": 2.03}, "vacancy's formation energy, eV": {"against pure C": {"r²SCAN": 2.1, "PBEsol": 2.12, "RPBE": 1.87, "optB86b-vdW": 2.12}, "Mo-rich": {"r²SCAN": 1.68, "PBEsol": 1.67, "RPBE": 1.5, "optB86b-vdW": 1.67}, "C-rich": {"r²SCAN": 2.1, "PBEsol": 2.12, "RPBE": 1.87, "optB86b-vdW": 2.12}}, "activation energy with equilibrium vacancies, eV": {"Mo-rich": {"r²SCAN": 3.48, "PBEsol": 3.32, "RPBE": 3.05, "optB86b-vdW": 3.35}, "C-rich": {"r²SCAN": 3.91, "PBEsol": 3.77, "RPBE": 3.42, "optB86b-vdW": 3.8}}, "binding energy of the lowest pair, eV": {"r²SCAN": 0.36, "PBEsol": 0.36, "RPBE": 0.34, "optB86b-vdW": 0.35}, "activation energy at a fixed concentration of vacancies, eV": {"r²SCAN": 1.81, "PBEsol": 1.65, "RPBE": 1.55, "optB86b-vdW": 1.68}, "r²SCAN binding energy of a pair 5.04 Å apart, partly with the quicker settings, eV": 0.08, "the path's highest hop that moves the guest": {"in which": "the guest moves 2.73 Å", "its top over the lowest pair, eV": {"r²SCAN": 0.94, "PBEsol": 1.02, "RPBE": 0.93, "optB86b-vdW": 1.01}}, "directions": "That barrier is for travel within the (0 0 1) plane or any equivalent. A vacancy that goes further than 5.1 Å from the guest wasn't tried, and might open more directions at that barrier.", "migration barrier in all three dimensions (an upper bound), eV": {"r²SCAN": 4.84, "PBEsol": 5.07, "RPBE": 4.58, "optB86b-vdW": 4.88}, "agreement": "r²SCAN, PBEsol, RPBE and optB86b-vdW put the migration barrier from 1.89 to 2.17 eV, a spread of 13% of r²SCAN's value."}, "rates": {"about": "Each is log₁₀ of a rate in s⁻¹, as ν exp(−E/kT) with that functional's energy. ν is 18 THz, the frequency in a sine-shaped well of the limiting hop's r²SCAN height, length and mass. That leaves out the entropy and the number of equivalent hops, which can add two or more decades, and an error of 0.1 eV is 0.75 decades at 400 °C.", "one pair's passages over the highest saddle": {"100 °C": {"r²SCAN": -16.0, "PBEsol": -13.9, "RPBE": -12.3, "optB86b-vdW": -14.2}, "400 °C": {"r²SCAN": -3.0, "PBEsol": -1.8, "RPBE": -0.9, "optB86b-vdW": -2.0}, "800 °C": {"r²SCAN": 3.1, "PBEsol": 3.8, "RPBE": 4.3, "optB86b-vdW": 3.7}}}, "the lowest form, in r²SCAN": {"form": "The guest is on a site of C, 0.09 Å from its centre. Empty site: C (2.8 Å from the guest).", "guest's nearest atoms' distances, Å": {"Mo": [2.32, 2.32, 2.35, 2.35, 2.36, 2.36], "C": [2.81, 2.81, 2.83, 2.9, 2.93, 2.98, 3.01]}, "guest's Bader charge, e": -0.3, "guest's Bader volume, Å³": 11.2, "guest's moment, μB": 0.0, "relaxation volume, Å³": 9.6, "atoms around the guest (x y z from it, Å)": "Mo -0.03 -1.74 1.54; Mo -0.03 -1.74 -1.54; Mo 1.53 0.97 1.49; Mo 1.53 0.97 -1.49; Mo -1.56 0.98 1.48; Mo -1.56 0.98 -1.48; C -0.02 0.08 2.81; C -0.02 0.08 -2.81; C -1.42 -2.45 0.00; C 2.89 0.09 0.00; C -2.93 0.10 0.00; C 1.45 2.60 0.00; C -1.50 2.61 0.00"}, "the highest saddle, in r²SCAN": {"on a hop in which": "an atom of C moves 1.68 Å", "that atom's nearest atoms' distances, Å": {"C": [1.95], "Mo": [2.05, 2.05, 2.15, 2.15, 2.5, 2.5]}, "guest's nearest atoms' distances, Å": {"Mo": [2.31, 2.31, 2.37, 2.37, 2.38, 2.38], "C": [2.83, 2.83, 2.91, 2.93]}, "guest's Bader charge, e": -0.34, "guest's Bader volume, Å³": 11.7, "guest's moment, μB": 0.0, "relaxation volume, Å³": 12.0, "atoms around the guest (x y z from it, Å)": "Mo 0.01 -1.71 -1.55; Mo 0.01 -1.71 1.55; Mo 1.53 1.04 -1.48; Mo 1.53 1.04 1.48; Mo -1.55 1.04 -1.48; Mo -1.55 1.04 1.48; C -0.01 0.17 -2.83; C -0.01 0.17 2.83; C 2.90 0.16 0.00; C -2.93 0.16 0.00; C -0.31 -3.01 0.00; C 1.46 2.67 0.00; C -1.49 2.67 0.00"}, "path": {"about": "Energies here are r²SCAN's with the quicker settings, over form A, which is the lowest with the final ones. These hops can be repeated without end, and each round advances the guest by 2.52 Å along [1 -1 0] on average.", "forms": {"A": {"energy, eV": 0.0, "form": "The guest is on a site of C, 0.09 Å from its centre. Empty site: C (2.8 Å from the guest)."}, "B": {"energy, eV": 1.78, "form": "The guest is on a site of C, 0.27 Å from its centre. Empty or shared sites: C (2.7 Å from the guest), C (2.7 Å from the guest). An atom of C (3.2 Å from the guest) lies off the sites, 1.53 Å from an atom of C."}, "C": {"energy, eV": 1.64, "form": "The guest is on a site of C, 0.12 Å from its centre. Empty or shared sites: C (3.0 Å from the guest), C (3.0 Å from the guest). An atom of C lies off the sites, 1.92 Å from the guest."}}, "hops": [{"from": "A", "to": "B", "in which": "an atom of C moves 1.68 Å", "top, eV": 2.15}, {"from": "B", "to": "A", "in which": "an atom of C moves 1.68 Å", "top, eV": 2.15}, {"from": "A", "to": "C", "in which": "an atom of C moves 1.63 Å", "top, eV": 1.77}, {"from": "C", "to": "A", "in which": "an atom of C moves 1.63 Å", "top, eV": 1.77}, {"from": "A", "to": "A", "in which": "the guest moves 2.73 Å", "top, eV": 0.85}]}, "run_times": ["r²SCAN relaxation of the perfect supercell, in our DFT code (128 atoms): 54 s on 16 vCPUs (AMD EPYC).", "r²SCAN single points at the full cutoff, on the fine mesh with a search for lower electronic states, and on the coarse mesh, in our DFT code, 2 runs (127 to 128 atoms): 450 to 509 s each on 16 vCPUs (AMD EPYC).", "single points in PBEsol, RPBE, optB86b-vdW, in our DFT code, 2 runs (127 to 128 atoms): 96 to 125 s each on 8 vCPUs (AMD EPYC).", "relaxations of a reference crystal or molecule in each functional, in our DFT code, 8 runs (1 to 8 atoms): 5 to 15 s each on 8 vCPUs (AMD EPYC).", "a search for forms and paths with the learned potential PET-OMat-S 1.0, which only proposes structures (127 atoms): 1,626 s on 8 vCPUs (AMD EPYC).", "a stretch of the search for the lowest path, which is many r²SCAN relaxations and elastic bands, in our DFT code (127 atoms): 244 s on one H100.", "r²SCAN single points at the full cutoff, on the fine mesh with a search for lower electronic states, and on the coarse mesh, in our DFT code, 6 runs (127 to 128 atoms): 30 to 51 s each on one H100.", "single points in PBEsol, RPBE, optB86b-vdW, in our DFT code, 2 runs (127 to 128 atoms): 10 to 50 s each on one H100.", "a search for single sites' forms with the learned potential PET-OMat-S 1.0, which only proposes structures, 2 runs (127 to 128 atoms): 91 to 516 s each on 4 vCPUs (AMD EPYC).", "r²SCAN relaxations of one site, in our DFT code, 2 runs (127 to 128 atoms): 56 to 116 s each on 8 vCPUs (AMD EPYC, AMD EPYC 9755)."]}